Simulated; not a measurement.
{"formula": "Li3SbO4", "space_group": "P2/c", "property": "point defect", "of": {"defect": "Ni on Li's site", "site": ["Li", "2e", 0, 0.6469, 0.25]}, "method": {"name": "DD-RSH-CAM supercell at one k-point, with the atoms held where r²SCAN left them after a search in PBEsol, and corrected for its size", "program": "VASP 6.6.1, with our DFT code for the band gap and the permittivities, and pydefect 0.10.1 for the correction", "known_error": "Only four levels of V to Ni in semiconductors were checked, which were 0.5 eV from measured ones on average and up to 1.2."}, "notes": ["Only the nearest neighbours are listed, so longer bonds may be left out.", "In our tests on nine oxides of Zn, Cd or main-group metals, DD-RSH-CAM's gap was always wider than the measured one, by 0.7 eV on average. So this gap may be too wide, and levels may lie nearer one edge or both than is given.", "The remaining notes are on the crystal's structure and ground state.", "The gap in r²SCAN is typically 20 to 30% too narrow, by our tests."], "caution": "Some of these results are doubtful; see the notes after them.", "structure": {"cell": {"a": 5.113, "b": 6.079, "c": 5.113, "beta": 108.54}, "sites": [["Li", "2e", 0, 0.0709, 0.25], ["Li", "2e", 0, 0.6469, 0.25], ["Li", "2f", 0.5, 0.8891, 0.25], ["Sb", "2f", 0.5, 0.3555, 0.25], ["O", "4g", 0.255, 0.1386, 0.0227], ["O", "4g", 0.2762, 0.3977, 0.5061]], "relaxed_in": "r²SCAN", "starting_structure": "a measured one from the Crystallography Open Database"}, "values": {"host_band_gap_eV": 7.06, "stable_charges": null, "transition_levels": [{"charges": "+2/+1", "above_valence_band_eV": 0.94, "below_conduction_band_eV": 6.12}, {"charges": "+1/-1", "above_valence_band_eV": null, "below_conduction_band_eV": null}]}, "ground_state": {"method": "r²SCAN", "program": "our DFT code", "energy_above_hull_meV_per_atom": 0, "magnetic_order": "none"}, "notes_on_the_results": {"notes": ["Charges from +3 to −1 were calculated, in a supercell of 96 atoms whose images lie 9.9 Å apart. There, at one mean-value k-point, away from Γ, VASP relaxed 28 defect structures with PBEsol, and then, with r²SCAN, the best at each charge that the defect held. A relaxation stops, often at its first step in the second functional, once it is predicted to gain under 4 meV more in the first or 8 meV in the second, and that gain is counted. One that runs out of steps may have up to 50 meV left. The size correction (after Kumagai and Oba) uses a static permittivity of 11.6 to 14.1 by axis. Of three sites it is on the one that is lowest at a charge of +1, by 0.14 and 0.26 eV in PBEsol. Its other charges were started only there, and on another site its levels may differ.", "VASP then ran DD-RSH-CAM on six of the defect's structures and on the perfect cell, with the atoms held. Those are the states that were stable in r²SCAN or might become so, with any other spin that lay lowest in PBEsol but that neither of the two could hold, and the hybrid hasn't tested any other charge. The valence-band top is the perfect cell's highest level, moved by r²SCAN's step from its k-point to the true top, and the gap of 7.1 eV is DD-RSH-CAM's by our DFT code. These values leave out spin–orbit coupling, which hardly changes the ground state's gap. DD-RSH-CAM's share of exact exchange falls from 100% at short range to 30% at long range, which is the inverse of the crystal's electronic permittivity, and is half way between at 0.3 Å.", "As the Fermi level rises through the gap, the defect's charge seems to go from +2 to +1, then −1. (+2/+1) lies 0.94 eV above the valence-band top and 6.12 eV below the conduction-band bottom. (+1/−1) isn't settled: at a charge of 0, a further electron may well be held like the one before it, but this method can't show by how much. Whatever that state's energy, the charges +1 and −1 cross 6.88 eV above the valence-band top and 0.18 eV below the conduction-band bottom, so the donor level is at least that deep. The charge of −1 may not be stable at all, since the state at a charge of 0 may lie lower.", "Counting from the valence-band top, the study from r²SCAN's energies, in HSE06's gap of 5.1 eV, has (+3/+2) at 0.40 eV; (+2/+1) at 1.32 eV; (+1/0) at 4.89 eV. That puts (+3/+2) 4.75 eV, (+2/+1) 3.83 eV and (+1/0) 0.26 eV below HSE06's conduction-band bottom.", "At a charge of +1, with two unpaired electrons and 91% of the atoms' spin on one Ni, it has 6 O at 2.03 to 2.14 Å, where Li had 6 O at 2.05 to 2.20 Å. At a charge of +2, with one unpaired electron and 68% of the atoms' spin on one Ni, it has 6 O at 1.90 to 2.14 Å, where Li had 6 O at 2.05 to 2.20 Å. At a charge of −1, with four unpaired electrons and 46% of the atoms' spin on one Ni, it has 6 O at 2.02 to 2.14 Å, where Li had 6 O at 2.05 to 2.20 Å.", "At a charge of 0, DD-RSH-CAM leaves a force of 1.0 eV/Å, net of any in the perfect cell, on an atom of a localised state that misses being stable by 0.23 eV, so that state might gain up to some tenths of an eV by relaxing.", "Where Ni has a partly filled d or f shell, its levels are less sure, since its structures and spins come from semilocal functionals, and a hybrid too can misplace such a shell. At a charge of −1 a state with two unpaired electrons lay lowest in PBEsol, but had some of its charge in a band. So the one that was kept, with four unpaired electrons, may be an excited state, and that charge more stable than it seems.", "These further numbers aren't settled. Another state at a charge of −1 isn't counted, since a carrier is held only weakly or loosely, and a distortion that wasn't calculated might trap it. If it is counted, then by DD-RSH-CAM's own states, at +3, +2, +1, 0 and −1, (+1/0) lies 0.05 eV inside the conduction band, and the uncounted state at a charge of −1 misses being stable by 0.70 eV. The energy of so spread an electron depends on the cell. At its one k-point, the perfect crystal's lowest empty level lies 0.54 eV above the conduction-band bottom, and the electron gains up to 0.56 eV by exchange with itself."]}, "run_times": {"this_property": ["Our DFT code, r²SCAN DFPT permittivity and Born charges with their ground state (16 atoms, 60 k-points, further k-points of its own for the field's response): 11 s on 16 vCPUs (AMD EPYC).", "Our DFT code, RPA@r²SCAN dielectric matrix at one q-point with its ground state (16 atoms, 4 k-points, 628 empty bands, 150 eV screening cutoff): 11 s on 16 vCPUs (AMD EPYC).", "Our DFT code, DD-RSH-CAM single point (16 atoms, 45 k-points): 21 s on 16 vCPUs (AMD EPYC).", "Our DFT code, DD-RSH-CAM's screened stand-in single point with band energies (16 atoms, 45 k-points, bands at 2 k-points): 94 s on 16 vCPUs (Intel Xeon).", "Our DFT code, r²SCAN single point (16 atoms, 60 k-points): 8 s on 4 vCPUs (Intel Xeon 6975P-C).", "Our DFT code, HSE06 single point with band energies (16 atoms, 45 k-points, bands at 2 k-points): 59 s on 16 vCPUs (Intel Xeon).", "Our DFT code, r²SCAN single point with band energies (16 atoms, 126 k-points, bands at 4 k-points): 13 s on 4 vCPUs (Intel Xeon 6975P-C).", "Our DFT code, r²SCAN DFPT Γ-point phonons, permittivity and Born charges with their ground state (16 atoms, 60 k-points, further k-points of its own for the field's response): 26 s on 16 vCPUs (AMD EPYC).", "pydefect, finite-size charge corrections, 36 runs: 1 to 4 s each on 4 vCPUs (AMD EPYC), summing to 81 s.", "Its runs, timed or not, include those on the perfect crystal, and the semilocal search for the defect's structures."]}}